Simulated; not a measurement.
{"formula": "La4CO3", "space_group": "Cmmm", "property": "plasma frequency and Fermi velocity", "method": {"name": "r²SCAN", "program": "The DFT code and BoltzTraP2 26.3.1", "known_error": "In our tests on 28 metals, its plasma frequencies missed the measured ones by 13% in the median and were mostly too high, most of all in the magnets Fe and FeSn, at 1.7 and 2.6 times the measured."}, "notes": ["BoltzTraP2 interpolated the bands from 4394 irreducible k-points. The sums over the Fermi surface are at 300 K, without spin–orbit coupling. The plasma frequency is Drude's, unscreened. All electrons are taken to have one mean free path λ, which isn't calculated. Correlations that make electrons heavier are left out."], "values": {"plasma_frequency_eV": 4.65, "rms_fermi_velocity_1e5_m_per_s": 6.93, "resistivity_times_mean_free_path_1e-16_ohm_m2": 16.3, "lowest_plasma_frequency_eV": 4.5, "highest_plasma_frequency_eV": 4.81, "resistivity_times_mean_free_path_along_best_axis_1e-16_ohm_m2": 15.3, "resistivity_times_mean_free_path_along_worst_axis_1e-16_ohm_m2": 17.1}, "structure": {"cell": {"a": 7.405, "b": 10.461, "c": 3.733}, "sites": [["La", "4g", 0.2502, 0, 0], ["La", "4j", 0, 0.2518, 0.5], ["C", "2c", 0.5, 0, 0.5], ["O", "2d", 0, 0, 0.5], ["O", "4e", 0.25, 0.25, 0]], "relaxed_in": "r²SCAN", "starting_structure": "a calculated one from the Alexandria database"}, "ground_state": {"method": "r²SCAN", "program": "dft", "energy_above_hull_meV_per_atom": 7, "magnetic_order": "none"}, "notes_on_the_results": {"notes": ["The plasma frequency is 4.81 eV along a, 4.63 along b and 4.50 along c, with a root mean square of 4.65. On their own k-mesh, these sums have 0.31 states per eV and atom at the Fermi level.", "The resistivity times λ is 15.3 × 10⁻¹⁶ Ω m² along a, 16.7 along b and 17.1 along c, with a harmonic mean of 16.3."]}, "run_times": {"this_property": ["r²SCAN single point with band energies (8 atoms, 324 k-points, bands at 100 k-points): 19 s on 4 vCPUs (AMD EPYC).", "r²SCAN single point with band energies, 9 runs (8 atoms, 324 k-points): from 12 s (bands at 593 k-points) to 42 s (bands at 2,197 k-points) on 16 vCPUs (AMD EPYC), summing to 3.0 min.", "BoltzTraP2, band interpolation and Boltzmann transport, 4 runs (8 atoms, 3 bands): from 5 s (100 irreducible k-points) to 13 s (1,547 irreducible k-points) on 4 vCPUs (Intel Xeon), summing to 29 s.", "BoltzTraP2, band interpolation and Boltzmann transport (8 atoms, 3 bands, 4,394 irreducible k-points): 68 s on 32 vCPUs (AMD EPYC).", "Together these used 87 vCPU-minutes."]}}